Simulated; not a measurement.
{"material": "amorphous Ge₃₄As₂₁Se₄₅", "family": "selector and phase-change alloys", "design": {"base": "Se", "second": "Ge", "second_percent": 34, "third": "As", "third_percent": 21, "fourth": null, "fourth_percent": 0}, "nominal_atomic_percent": {"As": 21.0, "Ge": 34.0, "Se": 45.0}, "method": "One cell of this glass, which learned potentials quenched from the melt and DFT then relaxed. One cell's values scatter about the glass's. The melts were cooled under a load, which was chosen to bring six trial glasses near their measured densities. So fast a quench leaves more disorder than a real glass has, and the composition may really crystallise or unmix. VASP then calculated the cells in r²SCAN+rVV10 at one k-point, without spin. A cell counts as relaxed if no force is over 0.15 eV/Å. A learned potential proposes how the ions follow a strain or a field, and directions in which it slides are pinned. That can leave one cell's modulus a fifth too high. The moduli are Voigt's averages, an upper bound. Neighbours are counted within 0.4 Å of the sum of their covalent radii but not across four-membered rings, and their means are over the atoms. The mean bond length averages each kind of bond's median. The formation energy is from the elements' crystals and molecules, whose runs had their own cutoff and k-meshes, with no correction. The electrons' responses are plain r²SCAN's. The spectrum is of independent electrons on a finer mesh, with the empty bands raised by HSE06's shift. Tauc's line is fitted where α is 100,000 to 400,000 per cm. The index is at 1550 nm, from that spectrum alone. The index leaves out the defects' absorption, below the Tauc gap or under 0.25 eV in r²SCAN. A nearly gapless cell's index can be a fifth from the others'.", "check_against_measurements": {"summary": "Against measurements on chalcogenide films and glasses, this method's mean error, and its root-mean-square error in a change, were: density 3% low and 4% (32 cases, and 1 with no value); Young's modulus 14% low and 20% (32 cases); index 7% high and 11% (18 cases); dielectric constant κ 4% high and 24% (8 cases, and 2 with no value); Tauc gap 22% low and 29% (27 cases). Over amorphous materials of all sorts, they were 1% high and 2% for 50 bond lengths, and 1% high and 13% for 53 coordination numbers. Between like materials the Tauc gap did no better than predicting no change. There were too few cases to judge dielectric constant κ. No formation energy or thermal conductivity was compared.", "properties": {"density": {"bar": "met", "least_change_taken_as_resolved": "10%"}, "Young's modulus": {"bar": "missed, with an error in a change of 20%, against a bar of 13% and 44% for predicting no change", "least_change_taken_as_resolved": "22%"}, "refractive index": {"bar": "missed, with an error in a change of 11%, against a bar of 3.5% and 22% for predicting no change", "least_change_taken_as_resolved": "13%"}, "mean bond length": {"bar": "missed, with an error in a change of 2.7% among films, against a bar of 2% and 22% for predicting no change", "least_change_taken_as_resolved": "4%"}, "mean coordination number": {"bar": "missed, with an error in a change of 13% (15% among films), against a bar of 10% and 69% for predicting no change", "least_change_taken_as_resolved": "17%"}}, "failed": {"Tauc gap, between like materials": "an error in a change of 29%, against a bar of 9% and 24% for predicting no change"}}, "atoms_in_the_cell": {"As": 20, "Ge": 33, "Se": 44}, "density_g_per_cm3": 4.59, "youngs_modulus_gpa": 25.612, "mean_coordination": 2.907, "mean_bond_length_angstrom": 2.436, "formation_energy_ev_per_atom": -0.103, "static_dielectric_constant": 12.907, "refractive_index": 3.054, "tauc_gap_ev": 1.313, "bulk_modulus_gpa": 19.091, "shear_modulus_gpa": 10.033, "electronic_dielectric_constant": 8.627, "hse06_gap_between_levels_at_gamma_ev": 1.424, "failures": [], "structure_from_the_learned_potential": {"cubic_cell_side_angstrom": 13.827, "positions_angstrom": {"As": [[10.937, 5.128, 2.435], [0.893, 6.129, 9.695], [9.758, 10.298, 9.394], [11.751, 10.006, 6.118], [6.766, 10.302, 12.112], [8.563, 4.634, 2.806], [2.989, 6.103, 8.375], [13.668, 11.82, 13.654], [13.499, 7.65, 2.55], [11.867, 12.673, 12.232], [5.175, 6.206, 0.974], [10.673, 10.321, 1.619], [9.117, 9.594, 11.701], [0.217, 9.177, 13.093], [12.229, 13.194, 5.296], [12.595, 11.81, 2.085], [0.87, 0.3, 0.31], [1.786, 13.219, 2.392], [12.159, 8.519, 0.721], [3.414, 11.768, 7.919]], "Ge": [[6.408, 3.968, 9.444], [7.621, 2.459, 12.493], [5.838, 6.12, 12.39], [3.464, 1.128, 2.786], [2.41, 6.481, 11.538], [10.634, 6.593, 0.465], [5.39, 7.303, 5.481], [11.934, 11.101, 10.348], [5.39, 12.711, 5.723], [11.09, 1.409, 4.709], [0.216, 9.981, 2.97], [11.826, 3.778, 11.701], [0.286, 0.417, 10.369], [0.706, 8.618, 9.157], [5.518, 13.682, 3.421], [3.363, 11.567, 1.515], [9.708, 12.709, 5.968], [11.625, 6.999, 4.028], [0.134, 2.097, 3.371], [5.636, 10.661, 8.458], [9.993, 1.822, 10.08], [5.718, 8.29, 11.108], [6.858, 5.271, 6.127], [2.847, 13.674, 12.7], [1.222, 7.418, 5.195], [12.402, 8.262, 7.707], [3.65, 2.688, 0.831], [8.934, 13.741, 2.194], [1.504, 3.988, 0.163], [10.049, 11.352, 13.243], [12.549, 13.706, 7.644], [7.318, 6.704, 2.152], [3.622, 4.008, 5.447]], "Se": [[13.651, 11.809, 8.793], [11.201, 3.709, 9.382], [5.656, 3.892, 1.267], [10.841, 1.33, 2.272], [0.258, 3.043, 12.049], [6.233, 8.364, 8.773], [2.538, 8.158, 7.127], [0.235, 1.551, 8.191], [12.662, 8.913, 11.183], [9.094, 1.339, 5.878], [11.226, 6.02, 12.072], [7.167, 1.385, 2.756], [0.409, 4.237, 2.227], [7.711, 4.844, 11.598], [5.619, 11.623, 2.258], [2.449, 9.491, 2.265], [4.057, 4.773, 11.484], [1.956, 4.398, 7.087], [0.286, 10.022, 5.376], [6.836, 8.327, 3.755], [6.288, 11.903, 10.424], [2.418, 1.991, 4.766], [3.357, 11.383, 12.975], [7.955, 5.367, 8.237], [3.431, 11.358, 5.546], [10.237, 8.784, 4.718], [10.33, 2.041, 12.515], [12.528, 3.258, 5.016], [3.358, 8.661, 11.284], [5.681, 3.126, 6.174], [8.545, 7.726, 0.359], [4.784, 1.059, 13.358], [3.82, 5.886, 4.04], [8.988, 4.9, 5.118], [2.703, 0.379, 10.428], [6.995, 11.135, 6.536], [10.505, 13.596, 9.023], [4.621, 0.029, 7.684], [8.99, 11.897, 3.611], [1.519, 6.383, 13.727], [7.62, 1.676, 10.029], [10.28, 7.995, 8.831], [8.413, 13.037, 13.783], [12.749, 6.38, 6.156]]}}, "structure_relaxed_by_dft": {"cubic_cell_side_angstrom": 13.866, "positions_angstrom": {"As": [[11.192, 5.123, 2.444], [0.998, 6.238, 9.798], [9.786, 10.237, 9.369], [11.884, 10.014, 6.196], [6.765, 10.305, 12.125], [8.827, 4.647, 2.82], [3.111, 6.143, 8.495], [13.718, 11.759, 13.649], [13.687, 7.761, 2.469], [11.882, 12.559, 12.243], [5.368, 6.315, 1.064], [10.622, 10.229, 1.592], [9.108, 9.524, 11.679], [0.213, 9.32, 13.125], [12.175, 13.169, 5.248], [12.488, 11.809, 1.972], [0.877, 1.203, 0.121], [1.631, 13.736, 2.158], [12.206, 8.524, 0.686], [3.397, 11.826, 7.92]], "Ge": [[6.365, 3.977, 9.498], [7.644, 2.464, 12.579], [5.876, 6.128, 12.487], [3.496, 1.212, 3.003], [2.373, 6.396, 11.799], [10.816, 6.494, 0.38], [5.473, 7.191, 5.514], [11.955, 11.036, 10.322], [5.47, 12.671, 5.728], [10.968, 1.32, 4.704], [0.144, 10.127, 2.944], [11.781, 3.693, 11.447], [0.199, 0.812, 10.413], [0.852, 8.709, 9.203], [5.506, 13.705, 3.45], [3.16, 12.029, 1.242], [9.714, 12.524, 5.856], [11.904, 7.016, 3.998], [0.118, 2.157, 3.683], [5.578, 10.623, 8.451], [9.816, 1.694, 10.036], [5.616, 8.288, 11.247], [6.914, 5.16, 6.078], [2.826, 0.486, 12.592], [1.384, 7.595, 5.106], [12.633, 8.24, 7.735], [4.003, 2.84, 1.186], [8.896, 13.696, 2.101], [1.718, 3.594, 0.692], [10.03, 11.28, 13.236], [12.415, 13.615, 7.639], [7.561, 6.755, 2.202], [3.65, 3.866, 5.67]], "Se": [[13.521, 11.654, 8.605], [10.862, 3.631, 9.225], [5.984, 4.054, 1.493], [10.784, 1.269, 2.256], [0.175, 3.143, 11.45], [5.915, 8.287, 8.884], [2.606, 8.166, 7.166], [13.838, 1.525, 8.052], [12.754, 8.899, 11.173], [8.988, 1.094, 5.9], [11.292, 5.949, 11.976], [7.185, 1.345, 2.738], [0.812, 4.296, 2.771], [7.729, 4.863, 11.613], [5.37, 11.752, 2.126], [2.289, 9.882, 1.935], [4.076, 4.749, 11.668], [2.125, 4.258, 7.444], [0.355, 10.145, 5.351], [6.972, 8.306, 3.842], [6.301, 11.862, 10.394], [2.423, 1.845, 5.07], [3.192, 11.992, 12.72], [7.923, 5.325, 8.239], [3.417, 11.456, 5.527], [10.479, 8.759, 4.722], [10.377, 1.953, 12.414], [12.28, 3.251, 5.095], [3.348, 8.602, 12.016], [5.786, 2.991, 6.151], [8.698, 7.629, 0.284], [4.889, 1.256, 13.508], [3.758, 5.755, 4.243], [9.118, 4.854, 5.172], [2.678, 1.066, 10.341], [7.012, 11.011, 6.55], [10.355, 13.476, 9.053], [4.704, 13.847, 7.695], [8.845, 11.846, 3.519], [1.212, 5.845, 13.809], [7.447, 1.576, 10.144], [10.459, 7.921, 8.822], [8.38, 13.0, 13.724], [13.144, 6.419, 6.09]]}}, "run_times": ["melt and quench on a learned NEP in LAMMPS, and an anneal on PET-MAD-S 1.6, 6 runs (97 to 103 atoms): 803 to 1,323 s each on 4 vCPUs (AMD EPYC, Intel Xeon).", "r²SCAN+rVV10 relaxation in VASP, 6 runs (97 to 103 atoms): 557 to 1,378 s each on 16 vCPUs (AMD EPYC, Intel Xeon).", "r²SCAN response to a field in VASP, 4 runs (97 to 103 atoms): 1,178 to 2,532 s each on 16 vCPUs (AMD EPYC, Intel Xeon).", "r²SCAN+rVV10 force constants in VASP, 4 runs (97 to 103 atoms): 598 to 1,073 s each on 16 vCPUs (AMD EPYC, Intel Xeon).", "r²SCAN+rVV10 elastic constants in VASP, 6 runs (97 to 103 atoms): 471 to 1,046 s each on 16 vCPUs (AMD EPYC, Intel Xeon).", "HSE06 levels in VASP, 4 runs (97 to 103 atoms): 141 to 247 s each on 16 vCPUs (AMD EPYC, Intel Xeon).", "r²SCAN optical spectrum in VASP, 4 runs (97 to 103 atoms): 384 to 885 s each on 16 vCPUs (AMD EPYC, Intel Xeon)."]}